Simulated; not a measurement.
{"formula": "Ba3Ni7Al2", "space_group": "R-3m", "property": "electric field gradients and quadrupole couplings", "method": {"name": "r²SCAN", "program": "our DFT code", "known_error": "In our tests on 74 crystals, 83 quadrupole couplings of various elements lay typically 10% from the measured ones, and within 25% four times in five, though small ones can be far off."}, "notes": ["The gradients are for atoms at rest. Vzz is the tensor's principal value of largest size. A coupling is the size of eQVzz/h, for the isotope's tabulated quadrupole moment Q (Stone, IAEA, INDC(NDS)-0833, 2021). A site's number counts its element's sites in the structure's order."], "caution": "Some of these results are doubtful; see the notes after them.", "structure": {"cell": {"a": 5.954, "c": 22.002}, "sites": [["Ba", "3a", 0, 0, 0], ["Ba", "6c", 0, 0, 0.1529], ["Ni", "3b", 0, 0, 0.5], ["Ni", "18h", 0.1323, 0.8677, 0.4069], ["Al", "6c", 0, 0, 0.3143]], "relaxed_in": "r²SCAN", "starting_structure": "a guess, made by putting other elements into a structure that a learned potential had relaxed, and scaling its cell"}, "values": {"sites": {"Ba1": {"Vzz_1e21_V_per_m2": 21.0, "asymmetry": 0.0, "isotope": "137Ba", "quadrupole_coupling_size_MHz": 120, "highest_NQR_line_MHz": 59.9}, "Ba2": {"Vzz_1e21_V_per_m2": -1.92, "asymmetry": 0.0, "isotope": "137Ba", "quadrupole_coupling_size_MHz": 11.0, "highest_NQR_line_MHz": 5.48}, "Ni1": {"Vzz_1e21_V_per_m2": -0.68, "asymmetry": 0.0, "isotope": "61Ni", "quadrupole_coupling_size_MHz": 2.65, "highest_NQR_line_MHz": 1.33}, "Ni2": {"Vzz_1e21_V_per_m2": 1.04, "asymmetry": 0.68, "isotope": "61Ni", "quadrupole_coupling_size_MHz": 4.09, "highest_NQR_line_MHz": 2.2}, "Al": {"Vzz_1e21_V_per_m2": -1.19, "asymmetry": 0.0, "Vzz_axis": "along c", "isotope": "27Al", "quadrupole_coupling_size_MHz": 4.22, "highest_NQR_line_MHz": 1.27}}}, "ground_state": {"method": "r²SCAN", "program": "our DFT code", "energy_above_hull_meV_per_atom": 221, "magnetic_order": "none"}, "notes_on_the_results": {"notes": ["By Löwdin's projections, Al's p orbital along the axis of Vzz holds 0.83 electrons, and the two across it 0.77 each on average. These counts move charge from anions to cations, so they compare only between sites with like neighbours, and to about 0.03 electron. In our tests an imbalance of under 0.2 electron followed the gradient poorly.", "The gradient at Ni1 and Ni2 is less sure than the known error says. In our repeats of gradients over 0.3 × 10²¹ V/m² that passed our other checks, our DFT code's and VASP's sizes differed by over a quarter at 17 of 48 sites of Ni and 12 of 44 of Ir, against 4% of all others.", "At Ba1, Ba2, Ni1 and Ni2, a coarser mesh of k-points may change the gradient by up to a quarter, or by 0.04 × 10²¹ V/m² where it is small.", "The remaining notes are on the crystal's structure and ground state.", "The crystal's relaxation moved far from the starting structure."]}, "run_times": {"this_property": ["Our DFT code, r²SCAN single point with electric field gradients (12 atoms, 1,024 k-points): 16 s on 16 vCPUs (AMD EPYC).", "Our DFT code, r²SCAN single point with electric field gradients (12 atoms, 500 k-points): 33 s on 4 vCPUs (AMD EPYC).", "Our DFT code, r²SCAN single point (12 atoms, 500 k-points): 35 s on 4 vCPUs (AMD EPYC).", "Together these used 8.8 vCPU-minutes."]}}